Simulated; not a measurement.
{"material": "TiAl(101) on LaScO₃(100) (orthorhombic perovskite structure)", "family": "metal films on oxides and halides", "design": {"metal": "TiAl(101)", "substrate": "LaScO3(100)"}, "interface": "TiAl(101) on LaScO₃(100) (orthorhombic perovskite structure)", "metal_structure": "L1₀", "model": "A clean film on a clean face, at 0 K. It is strained to a common cell with at least six of its atoms to a layer, and never to a smaller one or a multiple of that, even where the two lattices match, so it usually meets the face at many different sites. The work of adhesion is the work to part them, or twice the metal's surface energy if that is less. The contact angle follows from it by the Young–Dupré equation.", "method": "r²SCAN+rVV10 with PAW at 450 eV, in the DFT code. The learned potential PET-MAD searched for the face's reconstruction and the film's placing, and DFT relaxed the lowest that it found, with the ceramic's lower half held and the film's outer layers rigid. There is no dipole correction. Each material's crystal and surface energy, and an insulator's band edges, were calculated once beforehand, and aren't among this design's timed runs.", "check_against_measurements": {"summary": "The work of adhesion was compared with published wetting, mostly read at second hand (Harding 1970, Ogino 1973, Li 1992, Gladkikh 2015, and others). Nearly all is of liquid drops, whose works were divided by 0.78, the median ratio of the liquids' measured tensions to the calculated surface energies. On 46 pairs, changes were 0.73 J/m² off, against 0.84 for predicting none, but changes of substrate alone were no better than predicting none, and Fe, Co and Ni on silica came out about 1 J/m² too low. So the least change is supported only for a change of metal. A single contact angle, fitted to all pairs, does better, at 0.60. Pairs that reacted in the laboratory were left out, though some are allowed here, such as Ti on MgO. The angle was not scored, and the height and the barrier are unchecked. Three pairs that were found later, on Y₂O₃ and BaTiO₃, were missed by 0.4 to 0.6 J/m², and leave those figures nearly as they are. Only 16 of the listed crystals were compared, so the rest are unchecked, as are films of Sb, Bi and compounds.", "properties": {"work of adhesion": {"bar": "missed, with an error in a change of 0.73 J/m² where at most 0.45 was allowed, and 73% of signs right where 80% were needed", "least_change_taken_as_resolved": "0.8 J/m²"}}, "failed": {"a work of adhesion's change between two substrates": "an error in a change of 0.68 J/m², against a bar of 0.45 and 0.60 for predicting no change"}}, "warnings": ["The film is perfectly ordered, and none of its elements is let gather at a face. Its contact angle is only formal."], "caution": "Some of these results are doubtful; see the notes after them.", "work_of_adhesion_J_per_m2": 1.74, "work_to_part_J_per_m2": 1.74, "work_to_part_before_sides_relax_J_per_m2": 3.61, "work_to_part_by_PET_MAD_J_per_m2": 1.45, "given_back_as_sides_relax_J_per_m2": {"film": 0.17, "ceramic": 1.69}, "contact_angle_degrees": 99, "metal_surface_energy_J_per_m2": 2.05, "ceramic_surface_energy_mean_of_both_faces_J_per_m2": 1.45, "first_layer_above_highest_ceramic_atom_angstrom": 0.99, "first_layer_to_nearest_ceramic_atom": {"Al–O": {"least_angstrom": 1.89, "mean_angstrom": 2.77, "film_atoms": 10, "film_atoms_near_the_least": 4, "near_means_within_angstrom": 0.35}, "Al–La": {"least_angstrom": 3.01, "mean_angstrom": 3.56, "film_atoms": 10, "film_atoms_near_the_least": 3, "near_means_within_angstrom": 0.35}, "Al–Sc": {"least_angstrom": 2.93, "mean_angstrom": 3.46, "film_atoms": 10, "film_atoms_near_the_least": 3, "near_means_within_angstrom": 0.35}, "Ti–O": {"least_angstrom": 1.93, "mean_angstrom": 2.24, "film_atoms": 10, "film_atoms_near_the_least": 9, "near_means_within_angstrom": 0.35}, "Ti–La": {"least_angstrom": 3.15, "mean_angstrom": 3.56, "film_atoms": 10, "film_atoms_near_the_least": 5, "near_means_within_angstrom": 0.35}, "Ti–Sc": {"least_angstrom": 3.02, "mean_angstrom": 3.48, "film_atoms": 10, "film_atoms_near_the_least": 5, "near_means_within_angstrom": 0.35}}, "in_the_top_angstrom_of_a_cell_of_the_bare_face": "4 O, 1 La and 2 Sc", "area_angstrom2": 137.2, "film_principal_strains": [0.0008, -0.0099], "angle_as_laid_between_film_shortest_in_plane_bond_and_face_shortest_repeat_degrees": 35.5, "k_mesh": [3, 2, 1], "electron_barrier_with_HSE06_edges_eV": 1.43, "ceramic_HSE06_gap_on_its_mesh_eV": 5.86, "barrier_range_over_the_middle_atoms_eV": 0.51, "barrier_definition": "The bulk's HSE06 conduction edge, lined up on the electrostatic potential at the slab's middle atoms, less the slab's r²SCAN+rVV10 Fermi level. The range is the span of those atoms' line-ups. That span is between single sites of a thin, relaxed slab, and isn't the mean's error. In 173 test designs the innermost atoms alone moved the mean by at most about 0.25 eV.", "bulk_HSE06_and_r2SCAN_edges_seconds_on_16_CPUs": 309, "crystals": ["LaScO₃ is indexed in Pnma, with a = 5.776 Å, b = 8.071 Å, c = 5.665 Å, as DFT relaxed it. It started from the Crystallography Open Database's entry 1532823, which PET-MAD relaxed first.", "TiAl is indexed in P4/mmm, with a = 2.806 Å, c = 4.057 Å, as DFT relaxed it. It started from the Materials Project's entry mp-1953, which PET-MAD relaxed first."], "structure_relaxed_by_PET_MAD": {"cell_angstrom": [[-8.071, 5.665, 0.0], [-8.071, -11.329, 0.0], [0.0, 0.0, 30.389]], "elements": ["O", "O", "O", "O", "O", "O", "La", "La", "La", "O", "O", "O", "Sc", "Sc", "Sc", "Sc", "Sc", "Sc", "O", "O", "O", "La", "La", "La", "O", "O", "O", "O", "O", "O", "O", "O", "O", "O", "O", "O", "La", "La", "La", "O", "O", "O", "Sc", "Sc", "Sc", "Sc", "Sc", "Sc", "O", "O", "O", "La", "La", "La", "O", "O", "O", "O", "O", "O", "O", "O", "O", "O", "O", "O", "La", "La", "La", "O", "O", "O", "Sc", "Sc", "Sc", "Sc", "Sc", "Sc", "O", "O", "O", "La", "La", "La", "O", "O", "O", "O", "O", "O", "O", "O", "O", "O", "O", "O", "La", "La", "La", "O", "O", "O", "Sc", "Sc", "Sc", "Sc", "Sc", "Sc", "O", "O", "O", "La", "La", "La", "O", "O", "O", "O", "O", "O", "Ti", "Ti", "Ti", "Ti", "Ti", "Ti", "Ti", "Ti", "Ti", "Ti", "Al", "Al", "Al", "Al", "Al", "Al", "Al", "Al", "Al", "Al", "Ti", "Ti", "Ti", "Ti", "Ti", "Ti", "Ti", "Ti", "Ti", "Ti", "Al", "Al", "Al", "Al", "Al", "Al", "Al", "Al", "Al", "Al", "Ti", "Ti", "Ti", "Ti", "Ti", "Ti", "Ti", "Ti", "Ti", "Ti", "Al", "Al", "Al", "Al", "Al", "Al", "Al", "Al", "Al", "Al", "Ti", "Ti", "Ti", "Ti", "Ti", "Ti", "Ti", "Ti", "Ti", "Ti", "Al", "Al", "Al", "Al", "Al", "Al", "Al", "Al", "Al", "Al"], "positions_angstrom": [[-12.227, -4.773, 5.501], [-4.155, 0.891, 5.501], [-4.155, -4.773, 5.501], [-7.952, -10.438, 5.5], [-7.952, 0.891, 5.5], [-7.952, -4.773, 5.5], [-10.09, 0.109, 6.211], [-10.09, -5.555, 6.211], [-2.018, 0.109, 6.211], [-6.054, -7.992, 6.114], [-6.054, 3.338, 6.114], [-6.054, -2.327, 6.114], [-7.97, -2.997, 6.434], [-7.97, -8.661, 6.434], [-7.97, 2.668, 6.434], [-12.209, -2.997, 6.433], [-4.138, 2.668, 6.433], [-4.138, -2.997, 6.433], [-10.09, -3.208, 6.499], [-10.09, -8.872, 6.499], [-10.09, 2.457, 6.499], [-14.126, -5.694, 6.536], [-6.055, -0.03, 6.536], [-6.055, -5.694, 6.536], [-11.725, -1.199, 7.526], [-11.725, -6.863, 7.526], [-3.653, -1.199, 7.526], [-8.454, -1.199, 7.526], [-8.454, -6.863, 7.526], [-8.454, 4.466, 7.526], [-12.518, -3.946, 8.154], [-4.447, 1.719, 8.154], [-4.447, -3.946, 8.154], [-7.659, -9.612, 8.153], [-7.659, 1.718, 8.153], [-7.659, -3.947, 8.153], [-10.09, -2.731, 8.971], [-10.09, -8.396, 8.971], [-2.019, -2.731, 8.971], [-6.054, -6.23, 9.076], [-14.125, -6.23, 9.076], [-6.054, -0.566, 9.076], [-8.049, -5.694, 9.234], [-8.049, 5.636, 9.234], [-8.049, -0.029, 9.234], [-12.13, -5.694, 9.233], [-4.059, -0.029, 9.233], [-4.059, -5.694, 9.233], [-10.09, -5.135, 9.326], [-2.018, 0.529, 9.326], [-10.09, 0.529, 9.326], [-14.125, -2.891, 9.602], [-6.054, 2.774, 9.602], [-6.054, -2.891, 9.602], [-11.69, -1.675, 10.446], [-11.69, -7.339, 10.446], [-3.618, -1.675, 10.446], [-8.489, -1.675, 10.446], [-8.489, -7.339, 10.446], [-8.489, 3.99, 10.446], [-12.475, -4.548, 11.034], [-4.398, 1.144, 10.992], [-4.394, -4.549, 11.028], [-7.702, -10.228, 11.041], [-7.677, 1.153, 10.995], [-7.663, -4.542, 10.999], [-10.118, -0.06, 11.891], [-10.092, -5.719, 11.934], [-2.017, -0.055, 11.818], [-6.056, -8.07, 12.084], [-6.069, 3.343, 12.102], [-6.04, -2.348, 12.084], [-8.101, -2.871, 12.113], [-8.113, -8.497, 12.115], [-8.129, 2.818, 12.14], [-12.078, -2.838, 12.146], [-3.994, 2.833, 12.129], [-3.979, -2.84, 12.131], [-10.092, -3.402, 12.298], [-10.093, -9.039, 12.314], [-10.087, 2.276, 12.332], [-14.094, -5.618, 12.351], [-6.012, 0.036, 12.278], [-6.047, -5.646, 12.379], [-11.671, -1.214, 13.417], [-11.81, -6.901, 13.475], [-3.582, -1.1, 13.274], [-8.51, -1.299, 13.45], [-8.418, -6.853, 13.326], [-8.563, 4.449, 13.56], [-12.396, -3.91, 13.994], [-4.312, 1.732, 13.894], [-4.33, -3.981, 13.932], [-7.939, -9.555, 14.039], [-7.689, 1.702, 13.835], [-7.709, -3.996, 13.855], [-10.121, -2.896, 14.716], [-10.034, -8.377, 14.734], [-10.129, 2.865, 14.824], [-5.999, -6.158, 14.704], [-14.214, -5.934, 14.7], [-6.067, -0.414, 14.621], [-8.1, -5.626, 15.029], [-8.146, 5.759, 15.108], [-8.104, 0.058, 14.873], [-12.085, -5.584, 15.131], [-4.049, 0.043, 14.999], [-12.012, 0.005, 15.102], [-10.093, -5.268, 14.773], [-2.087, 0.587, 15.484], [-10.06, 0.543, 14.905], [-6.131, -8.424, 15.128], [-6.014, 2.988, 14.931], [-6.015, -2.73, 14.955], [-11.334, -1.616, 16.558], [-12.776, -7.106, 16.67], [-3.919, -1.801, 15.856], [-7.996, -0.457, 16.854], [-8.227, -7.31, 16.242], [-7.904, 2.899, 16.658], [-10.339, 6.406, 17.515], [-14.447, 9.193, 18.046], [-12.041, 4.047, 17.72], [-16.072, 6.98, 17.945], [-13.706, 1.755, 18.094], [-17.798, 4.688, 17.844], [-15.29, -0.561, 17.955], [-19.371, 2.418, 17.954], [-16.83, -2.662, 17.89], [-20.953, 0.11, 18.055], [-7.589, 6.112, 18.032], [-11.561, 8.873, 17.788], [-9.172, 3.832, 17.959], [-13.159, 6.622, 17.87], [-10.888, 1.543, 18.04], [-14.814, 4.302, 17.961], [-12.535, -0.744, 17.972], [-16.454, 2.031, 17.745], [-14.036, -3.071, 18.177], [-18.191, -0.06, 18.011], [-7.686, 4.41, 20.29], [-11.728, 7.28, 20.185], [-9.296, 2.172, 20.263], [-13.374, 5.007, 20.231], [-10.939, -0.104, 20.243], [-14.999, 2.731, 20.266], [-12.526, -2.365, 20.299], [-16.587, 0.47, 20.231], [-14.161, -4.663, 20.348], [-18.202, -1.777, 20.225], [-8.939, 6.974, 20.202], [-12.934, 9.803, 20.281], [-10.532, 4.738, 20.189], [-14.557, 7.531, 20.253], [-12.142, 2.473, 20.251], [-16.196, 5.284, 20.254], [-13.78, 0.168, 20.295], [-17.795, 3.029, 20.204], [-15.389, -2.092, 20.287], [-19.41, 0.775, 20.283], [-9.022, 5.349, 22.581], [-13.058, 8.182, 22.581], [-10.637, 3.083, 22.581], [-14.672, 5.916, 22.581], [-12.251, 0.818, 22.581], [-16.286, 3.65, 22.581], [-13.865, -1.448, 22.581], [-17.901, 1.384, 22.581], [-15.479, -3.714, 22.581], [-19.515, -0.882, 22.581], [-10.233, 7.898, 22.581], [-14.269, 10.73, 22.581], [-11.847, 5.632, 22.581], [-15.883, 8.465, 22.581], [-13.462, 3.367, 22.581], [-17.497, 6.199, 22.581], [-15.076, 1.101, 22.581], [-19.111, 3.933, 22.581], [-16.69, -1.165, 22.581], [-20.726, 1.667, 22.581], [-10.328, 6.266, 24.889], [-14.364, 9.098, 24.889], [-11.943, 4.0, 24.889], [-15.978, 6.832, 24.889], [-13.557, 1.734, 24.889], [-17.592, 4.566, 24.889], [-15.171, -0.532, 24.889], [-19.207, 2.301, 24.889], [-16.785, -2.798, 24.889], [-20.821, 0.035, 24.889], [-7.503, 5.983, 24.889], [-11.539, 8.815, 24.889], [-9.118, 3.717, 24.889], [-13.153, 6.549, 24.889], [-10.732, 1.451, 24.889], [-14.768, 4.283, 24.889], [-12.346, -0.815, 24.889], [-16.382, 2.017, 24.889], [-13.96, -3.081, 24.889], [-17.996, -0.248, 24.889]]}, "structure_relaxed_by_DFT": {"cell_angstrom": [[-8.071, 5.665, 0.0], [-8.071, -11.329, 0.0], [0.0, 0.0, 30.389]], "elements": ["O", "O", "O", "O", "O", "O", "La", "La", "La", "O", "O", "O", "Sc", "Sc", "Sc", "Sc", "Sc", "Sc", "O", "O", "O", "La", "La", "La", "O", "O", "O", "O", "O", "O", "O", "O", "O", "O", "O", "O", "La", "La", "La", "O", "O", "O", "Sc", "Sc", "Sc", "Sc", "Sc", "Sc", "O", "O", "O", "La", "La", "La", "O", "O", "O", "O", "O", "O", "O", "O", "O", "O", "O", "O", "La", "La", "La", "O", "O", "O", "Sc", "Sc", "Sc", "Sc", "Sc", "Sc", "O", "O", "O", "La", "La", "La", "O", "O", "O", "O", "O", "O", "O", "O", "O", "O", "O", "O", "La", "La", "La", "O", "O", "O", "Sc", "Sc", "Sc", "Sc", "Sc", "Sc", "O", "O", "O", "La", "La", "La", "O", "O", "O", "O", "O", "O", "Ti", "Ti", "Ti", "Ti", "Ti", "Ti", "Ti", "Ti", "Ti", "Ti", "Al", "Al", "Al", "Al", "Al", "Al", "Al", "Al", "Al", "Al", "Ti", "Ti", "Ti", "Ti", "Ti", "Ti", "Ti", "Ti", "Ti", "Ti", "Al", "Al", "Al", "Al", "Al", "Al", "Al", "Al", "Al", "Al", "Ti", "Ti", "Ti", "Ti", "Ti", "Ti", "Ti", "Ti", "Ti", "Ti", "Al", "Al", "Al", "Al", "Al", "Al", "Al", "Al", "Al", "Al", "Ti", "Ti", "Ti", "Ti", "Ti", "Ti", "Ti", "Ti", "Ti", "Ti", "Al", "Al", "Al", "Al", "Al", "Al", "Al", "Al", "Al", "Al"], "positions_angstrom": [[-12.227, -4.773, 5.501], [-4.155, 0.891, 5.501], [-4.155, -4.773, 5.501], [-7.952, -10.438, 5.5], [-7.952, 0.891, 5.5], [-7.952, -4.773, 5.5], [-10.09, 0.109, 6.211], [-10.09, -5.555, 6.211], [-2.018, 0.109, 6.211], [-6.054, -7.992, 6.114], [-6.054, 3.338, 6.114], [-6.054, -2.327, 6.114], [-7.97, -2.997, 6.434], [-7.97, -8.661, 6.434], [-7.97, 2.668, 6.434], [-12.209, -2.997, 6.433], [-4.138, 2.668, 6.433], [-4.138, -2.997, 6.433], [-10.09, -3.208, 6.499], [-10.09, -8.872, 6.499], [-10.09, 2.457, 6.499], [-14.126, -5.694, 6.536], [-6.055, -0.03, 6.536], [-6.055, -5.694, 6.536], [-11.725, -1.199, 7.526], [-11.725, -6.863, 7.526], [-3.653, -1.199, 7.526], [-8.454, -1.199, 7.526], [-8.454, -6.863, 7.526], [-8.454, 4.466, 7.526], [-12.518, -3.946, 8.154], [-4.447, 1.719, 8.154], [-4.447, -3.946, 8.154], [-7.659, -9.612, 8.153], [-7.659, 1.718, 8.153], [-7.659, -3.947, 8.153], [-10.09, -2.731, 8.971], [-10.09, -8.396, 8.971], [-2.019, -2.731, 8.971], [-6.054, -6.23, 9.076], [-14.125, -6.23, 9.076], [-6.054, -0.566, 9.076], [-8.049, -5.694, 9.234], [-8.049, 5.636, 9.234], [-8.049, -0.029, 9.234], [-12.13, -5.694, 9.233], [-4.059, -0.029, 9.233], [-4.059, -5.694, 9.233], [-10.09, -5.135, 9.326], [-2.018, 0.529, 9.326], [-10.09, 0.529, 9.326], [-14.125, -2.891, 9.602], [-6.054, 2.774, 9.602], [-6.054, -2.891, 9.602], [-11.69, -1.675, 10.446], [-11.69, -7.339, 10.446], [-3.618, -1.675, 10.446], [-8.489, -1.675, 10.446], [-8.489, -7.339, 10.446], [-8.489, 3.99, 10.446], [-12.499, -4.555, 10.999], [-4.425, 1.151, 10.943], [-4.412, -4.544, 10.992], [-7.696, -10.224, 11.002], [-7.662, 1.153, 10.965], [-7.664, -4.55, 10.971], [-10.114, -0.066, 11.966], [-10.1, -5.745, 11.966], [-2.021, -0.084, 11.855], [-6.06, -8.066, 12.03], [-6.072, 3.361, 12.046], [-6.046, -2.355, 12.026], [-8.096, -2.886, 12.12], [-8.111, -8.521, 12.119], [-8.124, 2.802, 12.142], [-12.088, -2.865, 12.139], [-4.005, 2.803, 12.13], [-3.99, -2.853, 12.148], [-10.098, -3.421, 12.245], [-10.099, -9.056, 12.272], [-10.086, 2.275, 12.276], [-14.123, -5.612, 12.378], [-6.004, 0.035, 12.321], [-6.041, -5.652, 12.376], [-11.697, -1.257, 13.4], [-11.83, -6.976, 13.497], [-3.61, -1.114, 13.235], [-8.508, -1.322, 13.426], [-8.407, -6.866, 13.296], [-8.54, 4.417, 13.522], [-12.436, -3.972, 13.919], [-4.424, 1.63, 13.787], [-4.348, -4.027, 13.878], [-7.91, -9.61, 13.98], [-7.644, 1.628, 13.778], [-7.71, -4.02, 13.818], [-10.159, -2.954, 14.719], [-10.001, -8.402, 14.748], [-10.126, 2.839, 14.866], [-6.0, -6.173, 14.68], [-14.212, -5.962, 14.69], [-6.094, -0.488, 14.644], [-8.092, -5.648, 14.982], [-8.156, 5.706, 15.12], [-8.099, 0.021, 14.869], [-12.11, -5.628, 15.111], [-4.071, 0.008, 15.004], [-12.012, -0.025, 15.074], [-10.108, -5.309, 14.69], [-2.099, 0.594, 15.38], [-10.058, 0.502, 14.75], [-6.142, -8.457, 15.158], [-6.009, 2.968, 14.921], [-5.994, -2.79, 15.026], [-11.34, -1.578, 16.507], [-12.768, -7.115, 16.662], [-3.924, -1.83, 15.805], [-7.988, -0.403, 16.884], [-8.218, -7.286, 16.209], [-7.944, 2.991, 16.544], [-10.351, 6.412, 17.46], [-14.43, 9.264, 17.988], [-12.017, 4.065, 17.718], [-16.078, 7.072, 17.859], [-13.719, 1.773, 18.042], [-17.817, 4.672, 17.758], [-15.271, -0.558, 17.895], [-19.352, 2.41, 17.931], [-16.852, -2.648, 17.864], [-20.923, 0.14, 18.033], [-7.559, 6.164, 17.948], [-11.547, 8.884, 17.738], [-9.166, 3.91, 17.871], [-13.172, 6.662, 17.81], [-10.874, 1.536, 17.942], [-14.797, 4.322, 17.925], [-12.526, -0.746, 17.93], [-16.469, 2.054, 17.724], [-14.043, -3.031, 18.151], [-18.172, -0.026, 17.965], [-7.673, 4.431, 20.24], [-11.729, 7.319, 20.118], [-9.297, 2.217, 20.183], [-13.378, 5.043, 20.173], [-10.931, -0.078, 20.157], [-14.992, 2.762, 20.218], [-12.531, -2.343, 20.256], [-16.593, 0.504, 20.179], [-14.16, -4.643, 20.308], [-18.228, -1.737, 20.165], [-8.927, 6.994, 20.15], [-12.936, 9.826, 20.235], [-10.531, 4.771, 20.131], [-14.542, 7.553, 20.169], [-12.132, 2.487, 20.18], [-16.183, 5.311, 20.2], [-13.783, 0.192, 20.232], [-17.78, 3.046, 20.138], [-15.393, -2.069, 20.227], [-19.402, 0.804, 20.243], [-9.014, 5.368, 22.508], [-13.05, 8.2, 22.508], [-10.629, 3.102, 22.508], [-14.664, 5.934, 22.508], [-12.243, 0.836, 22.508], [-16.279, 3.668, 22.508], [-13.857, -1.43, 22.508], [-17.893, 1.402, 22.508], [-15.472, -3.696, 22.508], [-19.507, -0.864, 22.508], [-10.225, 7.916, 22.508], [-14.261, 10.749, 22.508], [-11.839, 5.651, 22.508], [-15.875, 8.483, 22.508], [-13.454, 3.385, 22.508], [-17.489, 6.217, 22.508], [-15.068, 1.119, 22.508], [-19.104, 3.951, 22.508], [-16.682, -1.147, 22.508], [-20.718, 1.686, 22.508], [-10.32, 6.284, 24.816], [-14.356, 9.116, 24.816], [-11.935, 4.018, 24.816], [-15.97, 6.85, 24.816], [-13.549, 1.752, 24.816], [-17.585, 4.585, 24.816], [-15.163, -0.513, 24.816], [-19.199, 2.319, 24.816], [-16.778, -2.779, 24.816], [-20.813, 0.053, 24.816], [-7.496, 6.001, 24.816], [-11.531, 8.833, 24.816], [-9.11, 3.735, 24.816], [-13.145, 6.567, 24.816], [-10.724, 1.469, 24.816], [-14.76, 4.302, 24.816], [-12.338, -0.797, 24.816], [-16.374, 2.036, 24.816], [-13.953, -3.062, 24.816], [-17.988, -0.23, 24.816]]}, "notes_on_the_results": {"warnings": ["The ceramic's top, from which the height is taken, is at its highest O, and 0.97 Å above the bare face's. Of the atoms in its outer 1 Å, 5 of 12 O have risen by 0.29 to 0.97 Å, 2 of 6 Sc have risen by 0.12 to 0.13 Å, 6 of 12 O have sunk by 0.11 to 0.62 Å, 2 of 3 La have sunk by 0.18 to 0.28 Å and 1 of 6 Sc has sunk by 0.12 Å. The rest have kept their heights within 0.1 Å."]}, "run_times": ["search of a film's placings with PET-MAD (200 atoms): 189 s on 16 vCPUs (Intel Xeon).", "r²SCAN+rVV10 relaxation of a slab, 6 runs (80 to 200 atoms): 43 to 1,991 s each on 16 vCPUs (AMD EPYC, Intel Xeon).", "r²SCAN+rVV10 levels of a slab (200 atoms): 199 s on 16 vCPUs (AMD EPYC)."]}